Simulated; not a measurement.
{"material": "amorphous Hf₀.₇Ga₀.₃O₁.₈₅ on GaN", "family": "amorphous insulators on GaN and silicon carbide", "design": {"channel": "GaN", "host": "Hf", "guest": "Ga", "share": 0.3, "nitrogen": 0}, "what": "one cell of amorphous Hf₀.₇Ga₀.₃O₁.₈₅", "formula": "Ga12Hf28O74", "method": "Quenched from the melt with the learned potential PET-MAD, which also gave the vibrations, and relaxed with its cell in r²SCAN (our DFT code). The gap with vibrations is from one snapshot, so its difference from the gap at rest is noisy. A gap is at Γ. It passes over one filled level for every 20 anions, and up to as many empty ones that are spread over fewer than ten atoms. The optical permittivity is from r²SCAN in VASP.", "check_against_measurements": {"summary": "Barriers for holes were compared with 18 photoemission values from three groups, mostly of simple oxides on GaN. A change of insulator within one group's values was 0.63 eV off, against 1.03 eV for predicting no change, but among the metal oxides alone it was hardly better than predicting no change. Barriers for electrons failed the same check (1.6 eV off, no better than no change), and oxynitrides, the interface's own dipole and the other properties are unchecked.", "properties": {"barrier for holes": {"bar": "missed, with an error in a change of 0.63 eV, where 0.5 was allowed and predicting no change gives 1.03", "least_change_taken_as_resolved": "0.65 eV"}}, "failed": {"barrier for electrons": "an error in a change of 1.63 eV, against a bar of 0.50 and 1.60 for predicting no change"}}, "known_limit": "Against 12 measured cases on GaN and SiC, ten of this method's conduction edges were within about 0.8 eV, as often high as low. MgO's was about 3 eV too low, and that of an oxide of Al and Ti 1.5 eV too high. So a change in the barrier for electrons between insulators was no better than predicting none.", "caveats": ["By our own rule, a cell is partly crystallised if its cations' strongest Bragg peak is over half a perfect crystal's. Glassy ones have 0.15 to 0.4 of it, and some lie between.", "The hybrid's gaps of these glasses can miss those of real films by about 2 eV either way. Silica's is 9.9 eV against a measured 8.9 (Afanas'ev and Stesmans, 2000), and MgO's barriers on GaN are 2.3 eV for holes and 0.1 for electrons, against a measured 1.2 and 2.8 (Supardan and colleagues, 2019)."], "quench_ps": 13.8, "partly_crystallised": false, "density_g_cm3": 8.077, "optical_permittivity_zz": 3.967, "gap_ev": {"r2scan": 4.23, "hse06": 5.325, "dielectric_dependent_pbe0": 6.093, "dielectric_dependent_pbe0_with_vibrations": 5.817}, "cations": {"Ga": {"anions_around": 4.5, "median_bond_angstrom": 1.881}, "Hf": {"anions_around": 6.643, "median_bond_angstrom": 2.122}}, "largest_force_left_ev_angstrom": 0.012, "structure_from_learned_potential": {"lattice_angstrom": [[11.301, 0.0, 0.0], [0.0, 11.301, 0.0], [0.0, 0.0, 11.301]], "sites_fractional": [["O", 0.4992, 0.6695, 0.6269], ["O", 0.7204, 0.9938, 0.0623], ["O", 0.3344, 0.1554, 0.7007], ["Hf", 0.6797, 0.6064, 0.5754], ["O", 0.0799, 0.8881, 0.987], ["Hf", 0.1933, 0.1243, 0.5872], ["Hf", 0.9659, 0.0413, 0.284], ["O", 0.2613, 0.7226, 0.5989], ["Hf", 0.485, 0.1032, 0.5854], ["O", 0.8704, 0.8318, 0.9114], ["O", 0.3719, 0.502, 0.4633], ["O", 0.4837, 0.3682, 0.2609], ["O", 0.6256, 0.5711, 0.4046], ["O", 0.2742, 0.2779, 0.3173], ["O", 0.7048, 0.3624, 0.3458], ["Hf", 0.7916, 0.523, 0.3212], ["Ga", 0.384, 0.665, 0.5022], ["Hf", 0.9681, 0.551, 0.6318], ["O", 0.9853, 0.7389, 0.5435], ["Hf", 0.198, 0.4282, 0.4279], ["O", 0.0295, 0.0882, 0.8838], ["Ga", 0.9494, 0.7446, 0.383], ["Ga", 0.5595, 0.8211, 0.652], ["Hf", 0.1315, 0.172, 0.0268], ["O", 0.314, 0.8461, 0.8352], ["O", 0.9617, 0.5966, 0.3082], ["O", 0.9183, 0.9201, 0.1488], ["O", 0.1172, 0.3097, 0.1347], ["Hf", 0.3598, 0.2078, 0.8754], ["O", 0.1447, 0.0546, 0.1764], ["O", 0.1014, 0.7751, 0.7732], ["O", 0.4095, 0.6349, 0.894], ["Ga", 0.1177, 0.8053, 0.6061], ["O", 0.8019, 0.1232, 0.8738], ["O", 0.6107, 0.4422, 0.5975], ["O", 0.3336, 0.0852, 0.4788], ["Hf", 0.9245, 0.2359, 0.7823], ["O", 0.9794, 0.3407, 0.9111], ["Ga", 0.9798, 0.3005, 0.2225], ["O", 0.3185, 0.2259, 0.0643], ["O", 0.9539, 0.1397, 0.1109], ["Ga", 0.3237, 0.6416, 0.0419], ["O", 0.4727, 0.951, 0.6774], ["O", 0.6565, 0.1711, 0.2271], ["O", 0.7997, 0.2272, 0.5394], ["Hf", 0.3254, 0.3718, 0.166], ["Hf", 0.5585, 0.065, 0.112], ["Ga", 0.4838, 0.4855, 0.9026], ["Ga", 0.6825, 0.3004, 0.6288], ["O", 0.0354, 0.5129, 0.0411], ["O", 0.2772, 0.4778, 0.0287], ["O", 0.6889, 0.5312, 0.1779], ["Hf", 0.1431, 0.453, 0.9005], ["O", 0.5959, 0.181, 0.7041], ["Hf", 0.2756, 0.094, 0.3078], ["Hf", 0.7375, 0.7019, 0.8747], ["O", 0.1543, 0.9588, 0.6511], ["O", 0.557, 0.2454, 0.4815], ["O", 0.167, 0.293, 0.5411], ["O", 0.112, 0.5356, 0.535], ["O", 0.5637, 0.2272, 0.0428], ["O", 0.1861, 0.652, 0.9367], ["O", 0.6059, 0.8201, 0.8136], ["O", 0.6103, 0.0272, 0.4749], ["Hf", 0.0117, 0.6997, 0.9431], ["Ga", 0.6823, 0.8884, 0.4116], ["O", 0.4542, 0.6704, 0.1467], ["O", 0.7355, 0.3516, 0.9959], ["O", 0.7918, 0.7554, 0.3283], ["O", 0.2754, 0.7781, 0.1212], ["O", 0.6241, 0.5709, 0.9139], ["Hf", 0.1323, 0.8644, 0.1697], ["O", 0.8326, 0.5456, 0.5017], ["Ga", 0.5862, 0.6068, 0.0811], ["O", 0.2622, 0.9088, 0.2967], ["Hf", 0.4686, 0.9148, 0.8805], ["O", 0.0438, 0.7152, 0.1269], ["O", 0.8567, 0.6013, 0.9616], ["Hf", 0.6413, 0.349, 0.1549], ["O", 0.0357, 0.872, 0.331], ["O", 0.2637, 0.0569, 0.9261], ["O", 0.0314, 0.3714, 0.3685], ["O", 0.6847, 0.7422, 0.0545], ["O", 0.4287, 0.0488, 0.2335], ["Hf", 0.8929, 0.0047, 0.9839], ["O", 0.9539, 0.3736, 0.6431], ["O", 0.4795, 0.9059, 0.054], ["Hf", 0.6506, 0.2307, 0.8801], ["O", 0.1956, 0.2791, 0.8811], ["Hf", 0.9797, 0.2581, 0.5006], ["O", 0.7897, 0.6358, 0.7147], ["O", 0.0916, 0.1052, 0.4163], ["O", 0.4329, 0.7624, 0.3887], ["O", 0.866, 0.4057, 0.1781], ["O", 0.0175, 0.1541, 0.6491], ["Hf", 0.159, 0.9437, 0.838], ["Hf", 0.5324, 0.4173, 0.4229], ["Hf", 0.2713, 0.6671, 0.7771], ["Ga", 0.0734, 0.5652, 0.1908], ["O", 0.8044, 0.9964, 0.3576], ["Ga", 0.8766, 0.4419, 0.008], ["O", 0.6041, 0.8893, 0.2604], ["O", 0.486, 0.336, 0.8428], ["O", 0.4996, 0.4495, 0.0649], ["O", 0.7648, 0.3223, 0.7692], ["O", 0.0242, 0.5618, 0.8019], ["O", 0.2584, 0.4957, 0.7707], ["Hf", 0.7522, 0.8472, 0.1698], ["Hf", 0.4166, 0.8375, 0.2325], ["O", 0.2109, 0.5072, 0.2578], ["O", 0.8939, 0.2006, 0.3352], ["Hf", 0.71, 0.1637, 0.3927], ["O", 0.6798, 0.796, 0.5454], ["O", 0.5097, 0.0857, 0.8997]]}, "structure_after_r2scan": {"lattice_angstrom": [[11.274, -0.048, 0.117], [-0.048, 11.361, -0.141], [0.117, -0.141, 11.269]], "sites_fractional": [["O", 0.4933, 0.6707, 0.6289], ["O", 0.7226, 0.9927, 0.0654], ["O", 0.332, 0.1563, 0.6995], ["Hf", 0.6776, 0.6061, 0.5798], ["O", 0.0844, 0.8836, 0.9849], ["Hf", 0.1909, 0.1262, 0.5875], ["Hf", 0.9675, 0.0411, 0.2838], ["O", 0.2615, 0.7228, 0.5955], ["Hf", 0.4826, 0.1015, 0.5851], ["O", 0.8711, 0.832, 0.9125], ["O", 0.3712, 0.5013, 0.4626], ["O", 0.4846, 0.3666, 0.2632], ["O", 0.6234, 0.5703, 0.4102], ["O", 0.2737, 0.2801, 0.3139], ["O", 0.7037, 0.3635, 0.3479], ["Hf", 0.7916, 0.524, 0.3235], ["Ga", 0.3856, 0.6645, 0.4987], ["Hf", 0.9649, 0.5504, 0.6338], ["O", 0.9846, 0.7401, 0.5432], ["Hf", 0.197, 0.4278, 0.4276], ["O", 0.033, 0.084, 0.8841], ["Ga", 0.9499, 0.7467, 0.3838], ["Ga", 0.5571, 0.8215, 0.6558], ["Hf", 0.1334, 0.1715, 0.0271], ["O", 0.3155, 0.8412, 0.8341], ["O", 0.9621, 0.5974, 0.3083], ["O", 0.9221, 0.9206, 0.1464], ["O", 0.116, 0.3116, 0.1331], ["Hf", 0.3615, 0.2069, 0.8744], ["O", 0.1455, 0.0556, 0.1751], ["O", 0.1032, 0.7721, 0.7711], ["O", 0.4099, 0.6294, 0.889], ["Ga", 0.1183, 0.8037, 0.6055], ["O", 0.8023, 0.1249, 0.876], ["O", 0.6086, 0.4423, 0.602], ["O", 0.3322, 0.0871, 0.477], ["Hf", 0.9213, 0.2365, 0.7811], ["O", 0.9789, 0.3421, 0.9074], ["Ga", 0.9765, 0.3, 0.2208], ["O", 0.3194, 0.2273, 0.0624], ["O", 0.9547, 0.1403, 0.1105], ["Ga", 0.3235, 0.6415, 0.0372], ["O", 0.4733, 0.9532, 0.6802], ["O", 0.661, 0.1725, 0.2257], ["O", 0.797, 0.2275, 0.5384], ["Hf", 0.3284, 0.3754, 0.1637], ["Hf", 0.5605, 0.0676, 0.1112], ["Ga", 0.4851, 0.4844, 0.9066], ["Ga", 0.6788, 0.3013, 0.6303], ["O", 0.0345, 0.5133, 0.0401], ["O", 0.2783, 0.4769, 0.0247], ["O", 0.6884, 0.5323, 0.1821], ["Hf", 0.1444, 0.4515, 0.8965], ["O", 0.5928, 0.181, 0.704], ["Hf", 0.2763, 0.0972, 0.3065], ["Hf", 0.7373, 0.7036, 0.8792], ["O", 0.1541, 0.9592, 0.6503], ["O", 0.555, 0.2434, 0.4824], ["O", 0.1666, 0.2934, 0.5401], ["O", 0.1095, 0.5363, 0.535], ["O", 0.565, 0.2287, 0.0459], ["O", 0.1871, 0.6477, 0.9318], ["O", 0.6038, 0.8185, 0.8167], ["O", 0.6099, 0.0256, 0.4755], ["Hf", 0.0136, 0.6986, 0.9428], ["Ga", 0.6811, 0.8855, 0.4139], ["O", 0.4522, 0.6709, 0.1449], ["O", 0.7355, 0.3548, 0.9956], ["O", 0.7923, 0.7561, 0.3294], ["O", 0.278, 0.7803, 0.1147], ["O", 0.6247, 0.5714, 0.9189], ["Hf", 0.134, 0.8654, 0.1658], ["O", 0.8305, 0.5454, 0.5035], ["Ga", 0.5881, 0.606, 0.0862], ["O", 0.2636, 0.9122, 0.292], ["Hf", 0.4659, 0.9167, 0.8826], ["O", 0.0478, 0.714, 0.1274], ["O", 0.856, 0.6034, 0.9634], ["Hf", 0.6438, 0.3492, 0.1581], ["O", 0.0348, 0.8739, 0.3302], ["O", 0.2695, 0.0536, 0.9232], ["O", 0.03, 0.3705, 0.3688], ["O", 0.6853, 0.743, 0.0608], ["O", 0.4319, 0.0557, 0.2349], ["Hf", 0.8924, 0.0058, 0.9834], ["O", 0.952, 0.3743, 0.6422], ["O", 0.4819, 0.9071, 0.0548], ["Hf", 0.6504, 0.2302, 0.8812], ["O", 0.1974, 0.2773, 0.882], ["Hf", 0.9787, 0.2576, 0.4991], ["O", 0.7888, 0.6363, 0.7173], ["O", 0.0903, 0.1064, 0.4155], ["O", 0.4315, 0.7634, 0.3869], ["O", 0.8634, 0.4042, 0.1787], ["O", 0.0145, 0.1547, 0.6472], ["Hf", 0.1619, 0.9405, 0.8362], ["Hf", 0.532, 0.4149, 0.426], ["Hf", 0.2754, 0.6631, 0.7711], ["Ga", 0.0759, 0.5653, 0.1901], ["O", 0.8023, 0.9957, 0.3537], ["Ga", 0.8766, 0.4451, 0.0077], ["O", 0.603, 0.8876, 0.2636], ["O", 0.4875, 0.3349, 0.8459], ["O", 0.4977, 0.4492, 0.0694], ["O", 0.7632, 0.3215, 0.7691], ["O", 0.0229, 0.5606, 0.8023], ["O", 0.2555, 0.4925, 0.762], ["Hf", 0.7547, 0.8502, 0.1736], ["Hf", 0.4177, 0.8365, 0.2312], ["O", 0.2119, 0.5082, 0.2576], ["O", 0.893, 0.1994, 0.3341], ["Hf", 0.7085, 0.1621, 0.3918], ["O", 0.6778, 0.7952, 0.5475], ["O", 0.513, 0.0861, 0.9023]]}, "run_times": ["r²SCAN and HSE06 on the channel's crystal in our DFT code (4 atoms): 11 s on 16 vCPUs (Intel Xeon).", "melt, quench and vibrations of the glass with PET-MAD, 6 runs (114 atoms): 1,248 to 3,515 s each on 4 vCPUs (AMD EPYC, Intel Xeon).", "r²SCAN relaxation of the glass in our DFT code, 6 runs (114 atoms): 141 to 385 s each on 16 vCPUs (AMD EPYC).", "levels of the glass in our DFT code, once with HSE06 and twice with dielectric-dependent PBE0, 6 runs (114 atoms): 635 to 1,113 s each on 16 vCPUs (AMD EPYC, Intel Xeon).", "melt and quench of the insulator on the channel with PET-MAD, 10 runs (291 atoms): 1,010 to 2,972 s each on 16 vCPUs (AMD EPYC, Intel Xeon).", "r²SCAN relaxation of the stack in our DFT code, 10 runs (381 atoms): 409 to 801 s each on 16 vCPUs (AMD EPYC, Intel Xeon)."]}